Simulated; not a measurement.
{"formula": "RbCuPuS3", "space_group": "Cmcm", "property": "electric field gradients and quadrupole couplings", "method": {"name": "r²SCAN+rVV10", "program": "dft", "known_error": "In our tests on 74 crystals, none a known magnet or with a U, 83 quadrupole couplings lay typically 10% from the measured ones, but small ones can be far off, and in four salts with nearly degenerate d orbitals Fe's Mössbauer splittings were mostly 1.6 to 3 times too large."}, "notes": ["The gradients are for atoms at rest. Vzz is the tensor's principal value of largest size. A coupling is the size of eQVzz/h, for the isotope's tabulated quadrupole moment Q (Stone, IAEA, INDC(NDS)-0833, 2021). A site's number counts its element's sites in the structure's order.", "Spin–orbit coupling is left out, which can move the gradients at and beside Pu. In our tests it moved some heavy elements' by next to nothing, and Bi's in Bi₂Se₃ by over half.", "The gradients are those of the magnetic state, whose order, uneven filling of the orbitals or slight distortion can give a site a gradient or an asymmetry that the structure's symmetry forbids. Where it makes a site's atoms differ, the largest is given. An NQR line leaves out the hyperfine field of that order, which would split it.", "The remaining notes are on the crystal's structure and ground state.", "A partly filled 5f shell has several states in r²SCAN, and a calculation can end in one that is up to 0.1 eV per atom above the lowest, with another gap and another ranking of the magnetic orders.", "r²SCAN puts the filled 5f levels of plutonium too high and the empty ones too low, so the real gap may be much wider than r²SCAN's.", "r²SCAN+rVV10 can choose the wrong magnetic order, or give one to a crystal that really has none."], "caution": "Some of these results are doubtful; see the notes after them.", "values": {"sites": {"Rb": {"Vzz_1e21_V_per_m2": 2.16, "asymmetry": 0.86, "isotope": "87Rb", "quadrupole_coupling_size_MHz": 6.96, "highest_NQR_line_MHz": 3.89}, "Cu": {"Vzz_1e21_V_per_m2": -0.59, "asymmetry": 0.57, "Vzz_axis": "along c", "isotope": "63Cu", "quadrupole_coupling_size_MHz": 3.15, "highest_NQR_line_MHz": 1.66}, "Pu": {"Vzz_1e21_V_per_m2": null}, "S1": {"Vzz_1e21_V_per_m2": 5.71, "asymmetry": 0.35, "isotope": "33S", "quadrupole_coupling_size_MHz": 9.59, "highest_NQR_line_MHz": 4.89}, "S2": {"Vzz_1e21_V_per_m2": 4.0, "asymmetry": 0.25, "isotope": "33S", "quadrupole_coupling_size_MHz": 6.72, "highest_NQR_line_MHz": 3.39}}}, "structure": {"cell": {"a": 3.985, "b": 14.242, "c": 10.271}, "sites": [["Rb", "4c", 0, 0.2587, 0.25], ["Cu", "4c", 0, 0.5359, 0.25], ["Pu", "4a", 0, 0, 0], ["S", "4c", 0, 0.9439, 0.25], ["S", "8f", 0, 0.3801, 0.5605]], "relaxed_in": "r²SCAN+rVV10", "starting_structure": "a calculated one from the Alexandria database"}, "ground_state": {"method": "r²SCAN+rVV10", "program": "dft", "energy_above_hull_meV_per_atom": 0, "magnetic_order": "ferromagnetic", "kind_of_order_is_decided_in_this_method": false}, "notes_on_the_results": {"notes": ["In 10²¹ V/m², Vzz comes out as −23.3 (asymmetry 0.56) at Pu. That isn't given as a value, since the f shell may be partly filled, and this calculation can't be relied on for which of its orbitals are filled.", "By Löwdin's projections, Cu's d orbitals hold 9.70 electrons, and dxy + dx²−y² − (dxz + dyz)/2 − dz² is +0.07, with z along the axis of Vzz. These counts move charge from anions to cations, so they compare only between sites with like neighbours, and to about 0.03 electron. A positive imbalance makes Vzz more positive, but uneven p orbitals, which aren't counted, often outweigh it.", "Where the asymmetry is near 1, Vzz's sign and axis say little.", "The remaining notes are on the crystal's structure and ground state.", "The ground state's moments on plutonium are the spins alone, without the orbital moments that spin–orbit coupling brings. The real moments on plutonium, and their order, may be quite different, or they may vanish.", "The magnetic order is undecided, since the lowest states are too close to rank with confidence."]}, "run_times": {"this_property": ["r²SCAN+rVV10 single point with electric field gradients (12 atoms, 144 k-points, spin-polarised): 22 s on 16 vCPUs (AMD EPYC).", "r²SCAN+rVV10 single point (12 atoms, 144 k-points, spin-polarised): 27 s on 16 vCPUs (AMD EPYC).", "Together these used 13 vCPU-minutes."]}}